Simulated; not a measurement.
{"formula": "Ba5In2Sb6", "space_group": "Pbam", "property": "spin–orbit splittings at the band edges", "method": {"name": "r²SCAN with spin–orbit coupling", "program": "dft", "known_error": "In our tests on 11 semiconductors with no atom heavier than tellurium, r²SCAN's split-off energies were typically 5% under the measured ones (in Carrier and Wei, arXiv:cond-mat/0403409), while its gaps are usually too narrow, and its spin splittings have had only one test against measurement (Sakano et al., arXiv:1205.3005)."}, "notes": ["The bands, and so the gap, were made self-consistent with spin–orbit coupling, with no atom moved.", "The crystal has an inversion, which with time reversal keeps every level twofold, so no band's spins are split.", "Coordinates of k are in the reciprocal axes of the conventional cell."], "caution": "The crystal's structure or ground state is in some doubt; see the notes after the results.", "structure": {"cell": {"a": 13.413, "b": 15.351, "c": 4.8}, "sites": [["Ba", "2a", 0, 0, 0], ["Ba", "4g", 0.0872, 0.2517, 0], ["Ba", "4g", 0.1724, 0.5168, 0], ["In", "4h", 0.1733, 0.7108, 0.5], ["Sb", "4g", 0.1631, 0.8169, 0], ["Sb", "4h", 0.0141, 0.4075, 0.5], ["Sb", "4h", 0.1574, 0.0965, 0.5]], "relaxed_in": "r²SCAN+rVV10", "starting_structure": "a calculated one from the Materials Project"}, "values": {"r²SCAN_gap_without_the_coupling_eV": 0.22, "r²SCAN_gap_with_the_coupling_eV": 0.17, "valence_top_at": "near k = (0, 0.42, 0)", "conduction_bottom_at": "near k = (0, 0.42, 0)", "valence_spin_splitting_meV": 0, "valence_spin_splitting_coefficient_α_eV_Å": 0, "conduction_spin_splitting_meV": 0, "conduction_spin_splitting_coefficient_α_eV_Å": 0}, "ground_state": {"method": "r²SCAN+rVV10", "program": "dft", "energy_above_hull_meV_per_atom": 0, "magnetic_order": "none"}, "notes_on_the_results": {"notes": ["Without the coupling, neither edge is a threefold level that lies clear of the other bands, so no split-off energy is given.", "The remaining notes are on the crystal's structure and ground state.", "The ground state's band edges weren't searched for again with spin–orbit coupling, so its gap with that may be too wide.", "In r²SCAN+rVV10, a gap as narrow as this crystal's is often half the real one, or less."]}, "run_times": {"this_property": ["r²SCAN single point (26 atoms, 12 k-points): 42 s on 4 vCPUs (AMD EPYC).", "r²SCAN single point (26 atoms, 48 k-points): 24 s on 16 vCPUs (AMD EPYC).", "r²SCAN single point with band energies, 4 runs (26 atoms, 24 k-points): from 23 s (bands at 13 k-points) to 70 s (bands at 62 k-points) on 16 vCPUs (AMD EPYC), summing to 2.4 min.", "r²SCAN+SOC single point with band energies (26 atoms, 20 k-points, with a search for the band edges over many further k-points): 63 s on 16 vCPUs (AMD EPYC).", "Together these used 64 vCPU-minutes."]}}